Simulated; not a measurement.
{"formula": "TaPd4Zn5", "space_group": "P4/mmm", "property": "orbital make-up of the electronic states", "method": {"name": "r²SCAN, with Löwdin's projections of the states", "program": "our DFT code", "known_error": "In our tests on 61 crystals, our DFT code and VASP agreed within 0.05 eV on a centre and 1 point on a share nine times in ten, but another choice of orbitals often changes a share by 10 to 60% of itself, and typically moves a centre by 0.1 eV, or by 0.3 for an early metal's d and 0.7 for a metal's p."}, "notes": ["Our DFT code projects the states on free atoms' orbitals, made orthogonal by Löwdin's method, and our own script averages over energy, so counts and shares are approximate.", "A shell's centre is the mean energy of the middle 80% of its filled states, over all its element's atoms, and its marks are the means around their 10% and 90% points. Its count includes its share of the bonds, so a formally empty shell has one too.", "In our tests against measurement (in arXiv:1505.05245 and arXiv:2007.11150), r²SCAN put the d states of Zn and Cd 1.6 to 3.2 eV too high.", "Energies are from the Fermi level, and states are counted down to −12 eV, or −17 for Ta 5d and Zn 3d. A shell may have gaps between its marks, so its centre is a mean and needn't be a level. Weight in a distant band can pull a mark far out, and the centre too.", "Densities of states are of both spins, and are converged to about 5%, except beside narrow peaks and in dips. Those at the Fermi level are averaged over about 0.1 eV, so beside a steep edge they take in its tail.", "These states are calculated without spin–orbit coupling, which would split Ta 5d."], "caution": "Some of these results are doubtful; see the notes after them.", "structure": {"cell": {"a": 2.903, "c": 16.96}, "sites": [["Ta", "1a", 0, 0, 0], ["Pd", "2g", 0, 0, 0.2096], ["Pd", "2g", 0, 0, 0.4028], ["Zn", "1d", 0.5, 0.5, 0.5], ["Zn", "2h", 0.5, 0.5, 0.1125], ["Zn", "2h", 0.5, 0.5, 0.3053]], "relaxed_in": "r²SCAN", "starting_structure": "a calculated one from the Alexandria database"}, "values": {"filled_shells": {"Ta 5d": {"electrons_per_atom": 4.5, "centre_eV": -2.08, "lower_mark_eV": -5.5, "upper_mark_eV": -0.5}, "Pd 4d": {"electrons_per_atom": 9.6, "centre_eV": -3.33, "lower_mark_eV": -5.6, "upper_mark_eV": -2.0}, "Zn 3d": {"electrons_per_atom": 10.0, "centre_eV": -7.45, "lower_mark_eV": -7.8, "upper_mark_eV": -6.7}}, "states_at_the_fermi_level_per_eV_per_atom": 0.3, "mean_states_per_eV_per_atom_in_ranges_from_the_fermi_level": {"−1.5 to 0 eV": 0.39, "−0.3 to 0 eV": 0.29, "0 to 0.3 eV": 0.3, "0 to 1.5 eV": 0.33}, "shares_at_the_fermi_level_percent": {"Ta 5d": 29, "Pd 4d": 19, "Zn 3d": 2, "the rest": 51}, "states_at_the_fermi_level_per_eV_per_atom_of_its_element": {"Ta 5d": 0.87, "Pd 4d": 0.14, "Zn 3d": 0.009}}, "ground_state": {"method": "r²SCAN", "program": "our DFT code", "energy_above_hull_meV_per_atom": 45, "magnetic_order": "none"}, "notes_on_the_results": {"notes": ["Within 1.5 eV of the Fermi level the density of states, per eV and atom and averaged over about 0.1 eV, is highest (0.51) at −1.00 eV. Within 1.5 eV of the Fermi level it is lowest (0.26) at −0.30 eV.", "The rest of the states lies in shells that aren't named, such as most elements' outer s, or in no orbital, as between the atoms. At the Fermi level it is so large that the named shells are a poor description. Most metals' empty p shells aren't projected on, so their neighbours' counts and shares take in part of that weight."]}, "run_times": {"this_property": ["Our DFT code, r²SCAN single point with density of states (10 atoms, 432 k-points, 2,116-point k-mesh for the density of states): 23 s on 16 vCPUs (AMD EPYC)."]}}